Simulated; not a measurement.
{"formula": "Zn2BeO3", "space_group": "Imm2", "property": "point defect", "of": {"defect": "Cl on O's site", "site": ["O", "2b", 0, 0.5, 0.298]}, "method": {"name": "HSE06 supercell at one k-point, with the atoms held where r²SCAN left them after a search in PBEsol, and corrected for its size", "program": "VASP 6.6.1, with our DFT code for the band gap and the permittivities, and pydefect 0.10.1 for the correction", "known_error": "Twenty donors' levels were 0.13 eV from measured ones on average, but the eight deeper than 0.1 eV were 0.3 off and the worst 1.2."}, "notes": ["Charges from +1 to −1 were calculated, in a supercell of 96 atoms whose images lie 10.6 Å apart. There, at one mean-value k-point, away from Γ, VASP relaxed eleven defect structures with PBEsol, and then, with r²SCAN, the best at each charge that the defect held. A relaxation stops, often at its first step in the second functional, once it is predicted to gain under 4 meV more in the first or 8 meV in the second, and that gain is counted. One that runs out of steps may have up to 50 meV left. The size correction (after Kumagai and Oba) uses a static permittivity of 8.0 to 10.5 by axis. Of two sites it is on the one that is lowest at a charge of +1, by 0.50 eV in PBEsol. Its other charges were started only there, and on another site its levels may differ.", "Only the nearest neighbours are listed, so longer bonds may be left out.", "The remaining notes are on the crystal's structure and ground state.", "The gap of an oxide of Zn, Cd, In or tetravalent Sn in r²SCAN is often half the real one."], "caution": "Some of these results are doubtful; see the notes after them.", "values": {"host_band_gap_eV": 3.57, "stable_charges": [1, 0], "transition_levels": [{"charges": "+1/0", "above_valence_band_eV": 3.52, "below_conduction_band_eV": 0.06, "kind": "shallow donor"}]}, "structure": {"cell": {"a": 2.985, "b": 9.104, "c": 4.371}, "sites": [["Zn", "4d", 0, 0.3382, 0], ["Be", "2a", 0, 0, 0.0028], ["O", "2b", 0, 0.5, 0.298], ["O", "4d", 0, 0.1483, 0.2114]], "relaxed_in": "r²SCAN", "starting_structure": "a calculated one from the Alexandria database"}, "ground_state": {"method": "r²SCAN", "program": "our DFT code", "energy_above_hull_meV_per_atom": 64, "magnetic_order": "none"}, "notes_on_the_results": {"notes": ["VASP then ran HSE06 on two of the defect's structures and on the perfect cell, with the atoms held. Those are the states that were stable in r²SCAN or might become so, and the hybrid hasn't tested any other charge. The valence-band top is the perfect cell's highest level, moved by r²SCAN's step from its k-point to the true top, and the gap of 3.6 eV is HSE06's by our DFT code.", "As the Fermi level rises through the gap, the defect's charge goes from +1 to 0. (+1/0) is shallow: no deeper state of its electron was found, and a hydrogen-like model with a calculated band mass of 0.32 free-electron masses binds it by roughly 0.055 eV. No negative state was found to be stable in the gap.", "Counting from the valence-band top, the study from r²SCAN's energies, in the same gap, has (+1/0) shallow, about 0.055 eV from the conduction-band bottom by a hydrogen-like model.", "At a charge of +1, it has 2 Be at 2.25 Å and 2 Zn at 2.28 Å, where O had 2 Be at 1.74 Å and 2 Zn at 1.97 Å.", "In HSE06 some of the charge is in a band at a charge of 0, so that state is left out.", "At a charge of −1 the extra electrons spread widely from each of the search's usual starting structures that settled in PBEsol, whose conduction band lies too low. So four distorted starting structures were relaxed again at a k-point where that band lies 1.07 eV higher. None gave a settled structure with those electrons localised in the gap. A DX centre isn't ruled out.", "These further numbers aren't settled. A state at a charge of 0 isn't counted, since some of the charge is in a band. If it is counted, then by HSE06's own states, at +1 and 0, (+1/0) lies 0.30 eV inside the conduction band. The energy of so spread an electron depends on the cell. At its one k-point, the perfect crystal's lowest empty level lies 0.66 eV above the conduction-band bottom, and the electron gains up to 0.14 eV by exchange with itself.", "A shallow level's depth isn't the hybrid's own, since the model takes its mass and permittivity from the study in r²SCAN. HSE06 often makes so wide a gap too narrow, by a few tenths of an eV or, in the widest, by over 2 eV, so levels may lie further from one edge or both than is given, and one just inside the true gap may be missed."]}, "run_times": {"this_property": ["Our DFT code, r²SCAN single point (6 atoms, 144 k-points): 5 s on 4 vCPUs (Intel Xeon 6975P-C).", "Our DFT code, HSE06 single point (6 atoms, 144 k-points): 10 s on 16 vCPUs (AMD EPYC).", "Our DFT code, r²SCAN single point with band energies (6 atoms, 384 k-points, bands at 4 k-points): 4 s on 4 vCPUs (AMD EPYC).", "Our DFT code, r²SCAN DFPT Γ-point phonons, permittivity and Born charges with their ground state (6 atoms, 243 k-points, further k-points of its own for the field's response): 36 s on 4 vCPUs (Intel Xeon 6975P-C).", "pydefect, finite-size charge corrections, 11 runs: 2 to 3 s each on 4 vCPUs (AMD EPYC), summing to 27 s.", "Its runs, timed or not, include those on the perfect crystal, and the semilocal search for the defect's structures."]}}